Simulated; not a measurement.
{"formula": "FeTaNbO6", "space_group": "P4_2nm", "property": "phonon spectrum", "method": {"name": "harmonic phonons by finite displacements in r²SCAN+U", "program": "Our DFT code for the forces and phonopy 4.13 for the interpolation, with our own scripts for the force constants and sums", "known_error": "In our tests of r²SCAN, 11 of 136 crystals with a measured structure had an imaginary mode, and in 7 crystals whose lowest mode was at 20i to 73i cm⁻¹, VASP's lay within 9 cm⁻¹ of it."}, "notes": ["The force constants are from frozen waves at 8 distinct wavevectors, on a superlattice that is at least 9 Å across.", "Its magnetic state has less symmetry than its space group, as has any distortion that comes with it, which can split modes, and where it makes two kinds of one named point, the softer is listed.", "The LO–TO splitting is from Born charges and ε∞ found by perturbation theory in our DFT code with PBEsol+U, on the crystal as relaxed in PBEsol+U, with a U of 3.5 eV on Fe, so the longitudinal modes and the highest frequency are less sure than the rest.", "The zone's boundary is listed only where a wave doubles the cell.", "The dispersion's lines are in the reciprocal axes of the conventional cell, and run from Γ up to the wave that doubles the primitive cell. A point with * is interpolated, which is least sure for the lowest branches, and can make a real mode imaginary. At ζ = 0 the longitudinal modes have their shift for that direction. On a superlattice under 10 Å across, a low mode with * can be off by half or more, as one was in our test of HfVGe. The moments make some equivalent directions unlike. Each line is only one of those, and its indices don't say which.", "A negative frequency is an imaginary one.", "The values leave out spin–orbit coupling.", "The remaining notes are on the crystal's structure and ground state.", "In our tests on oxides, the gap in r²SCAN with a U missed measured ones by 0.5 eV on average, and was about as often too wide as too narrow.", "r²SCAN+U can choose the wrong magnetic order, or give one to a crystal that really has none."], "caution": "Some of these results are doubtful; see the notes after them.", "values": {"has_imaginary_modes": true, "most_imaginary_frequency_cm-1": -40, "most_imaginary_at": "M", "highest_frequency_cm-1": 875, "optical_frequencies_at_gamma_cm-1": [-40, -39, 121, 125, 128, 128, 163, 163, 175, 192, 192, 201, 201, 219, 219, 220, 240, 240, 251, 257, 266, 266, 286, 298, 298, 305, 399, 401, 401, 405, 422, 422, 424, 429, 429, 448, 486, 486, 506, 521, 547, 547, 556, 556, 590, 605, 654, 661, 672, 849, 875], "frequencies_at_zone_boundary_cm-1": {"M": [-40, -40, 58, 58, 91, 91, 115, 115, 148, 148, 197, 197, 208, 208, 223, 223, 236, 236, 264, 264, 270, 270, 298, 298, 309, 309, 318, 318, 332, 332, 348, 348, 383, 383, 425, 425, 436, 436, 442, 442, 478, 478, 506, 506, 542, 542, 555, 555, 651, 651, 799, 799, 825, 825], "A": [-26, -26, 60, 60, 112, 112, 125, 127, 155, 155, 187, 187, 193, 193, 202, 203, 234, 236, 251, 251, 274, 281, 298, 299, 318, 318, 319, 319, 342, 342, 365, 376, 391, 391, 406, 418, 418, 418, 470, 470, 473, 478, 490, 490, 530, 530, 566, 566, 648, 654, 803, 805, 817, 822], "Z": [-26, -26, 53, 53, 82, 82, 118, 118, 142, 142, 168, 168, 182, 182, 184, 184, 216, 216, 249, 249, 261, 261, 268, 268, 278, 278, 295, 295, 403, 403, 414, 414, 420, 420, 427, 427, 436, 436, 481, 481, 504, 504, 536, 536, 566, 566, 597, 597, 655, 655, 683, 683, 866, 866], "X": [23, 24, 108, 108, 117, 117, 132, 132, 146, 146, 160, 160, 199, 200, 209, 209, 230, 230, 252, 252, 264, 264, 275, 275, 302, 302, 306, 306, 360, 360, 375, 375, 395, 395, 401, 402, 437, 437, 458, 459, 502, 502, 540, 540, 567, 567, 606, 606, 632, 632, 790, 790, 839, 839], "R": [41, 41, 98, 98, 110, 110, 140, 140, 143, 143, 180, 180, 199, 199, 212, 212, 219, 219, 234, 234, 243, 243, 272, 272, 301, 301, 324, 324, 368, 368, 378, 378, 389, 389, 408, 409, 432, 432, 479, 479, 489, 489, 540, 540, 561, 561, 608, 609, 632, 632, 800, 800, 827, 827]}, "dispersion_cm-1": {"(ζ, 0, 0)": {"ζ = 0": [-40, -39, 0, 0, 0, 121, 125, 128, 132, 163, 166, 175, 191, 192, 201, 219, 219, 220, 235, 240, 251, 257, 265, 266, 286, 298, 298, 305, 345, 399, 401, 402, 405, 422, 424, 424, 429, 435, 448, 486, 506, 516, 521, 547, 555, 556, 590, 605, 654, 661, 672, 784, 849, 875], "ζ = 1/4*": [-26, 41, 58, 85, 101, 111, 127, 128, 152, 159, 165, 173, 175, 195, 201, 214, 223, 235, 243, 251, 254, 264, 267, 271, 282, 294, 300, 304, 356, 380, 382, 398, 407, 409, 411, 413, 430, 438, 452, 466, 510, 512, 530, 534, 562, 568, 586, 604, 641, 655, 726, 801, 837, 864], "ζ = 1/2": [23, 24, 108, 108, 117, 117, 132, 132, 146, 146, 160, 160, 199, 200, 209, 209, 230, 230, 252, 252, 264, 264, 275, 275, 302, 302, 306, 306, 360, 360, 375, 375, 395, 395, 401, 402, 437, 437, 458, 459, 502, 502, 540, 540, 567, 567, 606, 606, 632, 632, 790, 790, 839, 839]}, "(ζ, ζ, 0)": {"ζ = 0": [-40, -39, 0, 0, 0, 121, 125, 128, 132, 163, 166, 175, 191, 192, 201, 219, 219, 220, 235, 240, 251, 257, 265, 266, 286, 298, 298, 305, 345, 399, 401, 402, 405, 422, 424, 424, 429, 435, 448, 486, 506, 516, 521, 547, 555, 556, 590, 605, 654, 661, 672, 784, 849, 875], "ζ = 1/4*": [18, 24, 66, 71, 113, 115, 118, 130, 148, 160, 170, 177, 195, 199, 225, 225, 227, 230, 243, 253, 263, 267, 271, 272, 285, 299, 299, 314, 342, 364, 373, 388, 389, 405, 406, 419, 430, 441, 448, 487, 493, 500, 510, 548, 556, 558, 570, 590, 622, 661, 755, 810, 830, 860], "ζ = 1/2": [-40, -40, 58, 58, 91, 91, 115, 115, 148, 148, 197, 197, 208, 208, 223, 223, 236, 236, 264, 264, 270, 270, 298, 298, 309, 309, 318, 318, 332, 332, 348, 348, 383, 383, 425, 425, 436, 436, 442, 442, 478, 478, 506, 506, 542, 542, 555, 555, 651, 651, 799, 799, 825, 825]}, "(0, 0, ζ)": {"ζ = 0": [-40, -39, 0, 0, 0, 121, 125, 128, 128, 163, 163, 175, 191, 192, 201, 201, 219, 220, 222, 240, 240, 251, 265, 266, 275, 298, 298, 305, 399, 401, 401, 405, 422, 422, 424, 429, 429, 448, 486, 486, 499, 506, 547, 547, 556, 556, 590, 604, 650, 661, 672, 673, 856, 875], "ζ = 1/4*": [-34, -34, 29, 30, 65, 109, 109, 129, 129, 161, 165, 165, 188, 188, 194, 208, 209, 209, 238, 244, 244, 264, 264, 267, 278, 294, 297, 297, 402, 402, 404, 412, 421, 421, 422, 432, 433, 441, 484, 484, 501, 505, 540, 540, 562, 562, 592, 602, 652, 658, 677, 679, 859, 873], "ζ = 1/2": [-26, -26, 53, 53, 82, 82, 118, 118, 142, 142, 168, 168, 182, 182, 184, 184, 216, 216, 249, 249, 261, 261, 268, 268, 278, 278, 295, 295, 403, 403, 414, 414, 420, 420, 427, 427, 436, 436, 481, 481, 504, 504, 536, 536, 566, 566, 597, 597, 655, 655, 683, 683, 866, 866]}}, "density_of_states": {"bin_width_cm-1": 50, "percent_of_modes": [3, 4, 9, 9, 10, 13, 4, 8, 9, 6, 6, 6, 3, 2, 1, 2, 4, 1], "percent_imaginary": 0.7}, "mean_frequency_cm-1": null, "zero_point_energy_meV_per_atom": null, "vibrational_entropy_J_per_K_mol_atoms": null, "isochoric_heat_capacity_J_per_K_mol_atoms": null}, "structure": {"cell": {"a": 4.773, "c": 9.19}, "sites": [["Fe", "2a", 0, 0, 0], ["Ta", "2a", 0, 0, 0.3318], ["Nb", "2a", 0, 0, 0.6706], ["O", "4c", 0.1887, 0.1887, 0.5], ["O", "4c", 0.2065, 0.2065, 0.1801], ["O", "4c", 0.2071, 0.2071, 0.821]], "relaxed_in": "r²SCAN+U (U = 2.5 eV on Fe)", "starting_structure": "a calculated one from the Alexandria database"}, "ground_state": {"method": "r²SCAN+U", "program": "our DFT code", "energy_above_hull_meV_per_atom": 12, "magnetic_order": "antiferromagnetic"}, "notes_on_the_results": {"notes": ["There are imaginary modes at 4 of the 8 wavevectors that were calculated. The lowest calculated mode is 40i cm⁻¹ at M. It has 62% of its kinetic energy on Ta and 37% on Nb, and moves the atoms mostly perpendicular to c. So the crystal would distort at 0 K, unless zero-point motion prevents it. Heat can make such a structure stable, which harmonic phonons can't show.", "The optical frequencies at Γ are without the shift of the longitudinal modes, which takes none above the highest.", "The sums over the modes don't count as values, since they need every mode to be real. With every imaginary mode, which is 0.7% of all, taken as a real one of the same size, the sums over the zone give a mean frequency of 355 cm⁻¹, a zero-point energy of 65.9 meV per atom, and at 298 K an entropy of 20.4 and a heat capacity of 19.1 J/(K·mol of atoms). The lowest gap in the spectrum runs from 609 to 617 cm⁻¹.", "The forces are those of its calculated antiferromagnetic order at 0 K."]}, "run_times": {"this_property": ["Our DFT code, r²SCAN+U single point, 245 runs (spin-polarised): from 30 s (36 atoms, 64 k-points) to 4.5 min (72 atoms, 32 k-points) on 16 vCPUs, summing to 7.2 h.", "Our DFT code, PBEsol+U single point, 2 runs (36 atoms, 24 k-points, spin-polarised): 28 to 29 s each on 4 vCPUs (AMD EPYC).", "Our DFT code, PBEsol+U single point (36 atoms, 90 k-points, spin-polarised): 58 s on 16 vCPUs (AMD EPYC).", "Our DFT code, PBEsol+U search for the lowest filling of the orbitals (36 atoms, 12 k-points, spin-polarised, light settings): 2.6 min on 4 vCPUs (AMD EPYC).", "Our DFT code, PBEsol+U relaxation (36 atoms, 24 k-points, spin-polarised, 6 steps): 24 s on 16 vCPUs (AMD EPYC).", "Our DFT code, PBEsol+U single point with band energies, 2 runs (36 atoms, 90 k-points, spin-polarised): 83 s (bands at 45 k-points) and 1.7 min (bands at 69 k-points) on 16 vCPUs (AMD EPYC).", "Our DFT code, PBEsol+U DFPT permittivity and Born charges with their ground state (36 atoms, 32 k-points, 160-point k-mesh for the field's response in a reduced basis, spin-polarised): 12 min on 32 vCPUs (AMD EPYC).", "phonopy, phonon spectrum and thermal properties from given force constants (18 atoms): 7 s on 4 vCPUs (AMD EPYC).", "phonopy, phonon density of states from given force constants (18 atoms): 4 s on 4 vCPUs (AMD EPYC).", "phonopy, phonon dispersion from given force constants (18 atoms): 1 s on 4 vCPUs (AMD EPYC).", "Together these used 123 vCPU-hours."]}}